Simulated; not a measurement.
{"formula": "ICl3", "space_group": "P2_1/c", "property": "point defect", "of": {"defect": "interstitial H"}, "method": {"name": "r²SCAN+rVV10 supercell at one k-point, searched from several starting structures in PBEsol, corrected for its size, and set against HSE06's band edges", "program": "VASP 6.6.1, with our DFT code for the band edges and the permittivity, and pydefect 0.10.1 for the correction", "known_error": "Hydrogen's levels were 0.07 eV from measured ones on average in eight semiconductors; formation energies were 0.5 eV off for Schottky and Frenkel pairs, nearly all in halides, and a like calculation of neutral oxygen vacancies was 0.8 eV off."}, "notes": ["Charges from +1 to −1 were calculated, in a supercell of 48 atoms whose images lie 10.5 Å apart. There, at one mean-value k-point, away from Γ, VASP relaxed 13 defect structures with PBEsol, and then, with r²SCAN+rVV10, the best at each charge that the defect held. A relaxation stops, often at its first step in the second functional, once it is predicted to gain under 4 meV more in the first or 8 meV in the second, and that gain is counted. One that runs out of steps may have up to 50 meV left. The size correction (after Kumagai and Oba) uses a static permittivity of 4.5 to 11.6 by axis.", "Only its likeliest places were calculated, so a lower one may have been missed. Only the nearest neighbours are listed, so longer bonds may be left out. HSE06 often makes so wide a gap too narrow, by a few tenths of an eV or, in the widest, by over 2 eV, so levels may lie further from one edge or both than is given, and one just inside the true gap may be missed. The edges' error also passes into the formation energies of charged states, and of those with a shallow or localised carrier.", "The remaining notes are on the crystal's structure and ground state.", "The gap of a halide in r²SCAN+rVV10 is typically 25 to 35% too narrow, by our tests."], "caution": "Some of these results are doubtful; see the notes after them.", "values": {"host_band_gap_eV": 2.89, "stable_charges": [1, 0, -1], "transition_levels": [{"charges": "+1/0", "above_valence_band_eV": 1.32, "below_conduction_band_eV": 1.57}, {"charges": "0/-1", "above_valence_band_eV": 1.99, "below_conduction_band_eV": 0.89}], "formation_energy_with_fermi_level_at_valence_band_top_eV": {"+1": -0.29, "0": 1.03, "-1": 3.02}, "formation_energy_with_fermi_level_in_mid_gap_eV": 1.03, "growth_for_these_energies": {"chemical_potentials_from_elements_at_0_K_eV": {"H": -1.14}, "in_equilibrium_with": ["I₂ gas at 1000 K and 1 bar", "solid HCl from the Materials Project"]}, "unpaired_electrons": {"+1": 0, "0": 1, "-1": 0}, "capture_of_a_carrier": {"charge_before": 1, "captures": "electron", "zero_phonon_line_eV": 1.57, "relaxation_energy_eV": 1.2, "mean_phonon_energy_meV": 24, "huang_rhys_factor": 50.3, "classical_barrier_to_nonradiative_capture_eV": 0.03, "emission_peak_if_radiative_eV": null, "emission_width_at_300_K_eV": null}}, "structure": {"cell": {"a": 5.685, "b": 12.338, "c": 7.247, "beta": 108.73}, "sites": [["I", "4e", 0.0509, 0.1597, 0.0186], ["Cl", "4e", 0.2517, 0.7474, 0.3042], ["Cl", "4e", 0.2936, 0.0775, 0.3212], ["Cl", "4e", 0.2935, 0.0869, 0.8313]], "relaxed_in": "r²SCAN+rVV10", "starting_structure": "a guess, made by putting other elements into another crystal's structure, and relaxing or resizing it with learned potentials"}, "ground_state": {"method": "r²SCAN+rVV10", "program": "our DFT code", "energy_above_hull_meV_per_atom": 0, "magnetic_order": "none"}, "notes_on_the_results": {"notes": ["Aligned by the mean electrostatic potential, HSE06's valence-band top lies 0.50 eV below r²SCAN+rVV10's, and its conduction-band bottom 0.27 eV above r²SCAN+rVV10's, whose gap is 2.12 eV with the supercell's settings. These values leave out spin–orbit coupling, which narrows the ground state's gap by 0.02 eV. Unless it is said below, a deep level stays put while those edges move, so its depth changes by that edge's shift.", "At a charge of +1, it has 2 Cl at 1.44 to 1.74 Å. At a charge of 0, with one unpaired electron and 79% of the atoms' spin on one I and one Cl, it has 1 Cl at 1.31 Å. At a charge of −1, it has 1 Cl at 1.29 Å, and 3 Cl atoms have moved 0.8 Å off their sites.", "By these energies the crystal can't form from Cl₂ and I₂ at 1000 K and 1 bar (−1.20 eV for Cl and −1.06 eV for I), so the growth that needs the least of those gases is taken, whether or not it is the best. From H₂ gas at 1000 K and 1 bar, whatever else that would form, H⁺ costs −0.73 eV with the Fermi level at the valence-band top.", "At a charge of +1 the defect can capture an electron from the conduction-band bottom, which frees 1.57 eV. The atoms then move, by 6.3 amu^½ Å in mass-weighted distance, and give 1.20 eV to phonons, so the emission peaks at 0.37 eV. Of that relaxation, 0.10 eV is the correction for the cell's size, mostly for the ions' polarisation beyond it. The motion and its forces are only those within the cell. By the forces that set off that motion, the phonons' mean energy is 24 meV, and so the Huang–Rhys factor is 50. That makes the band 0.40 eV wide at half its height in the cold, and 0.61 eV at 300 K. The two states' parabolas cross 0.03 eV up, which is the classical barrier to capture without light. Any error in HSE06's gap passes into these energies. Stiff modes rule the phonons' mean energy, so the Huang–Rhys factor is a lower bound. By these energies so much of what the capture frees goes to phonons that it would hardly give light, so its peak and width are only for information. The electron is taken from its band's edge, though by this method it first traps itself in this crystal, by 0.67 eV, which would lower the zero-phonon line by as much. In our tests in GaN, this method's emission peaks were 0.15 to 0.9 eV too low.", "At a charge of −1 at least one starting structure didn't settle, or rearranged the whole cell, and is left out.", "Steam and hydrogen's other gaseous compounds are counted only as solids at 0 K, so in a crystal that hydrogen reduces easily the true formation energy is higher. With the Fermi level less than 0.29 eV above the valence-band top its energy is below zero, so it would form until it had pushed the Fermi level back."]}, "run_times": {"this_property": ["Our DFT code, r²SCAN single point (16 atoms, 24 k-points): 18 s on 4 vCPUs (Intel Xeon).", "Our DFT code, r²SCAN single point (16 atoms, 90 k-points): 13 s on 16 vCPUs (Intel Xeon).", "Our DFT code, r²SCAN single point with band energies, 4 runs (16 atoms, 24 k-points): from 7 s (bands at 42 k-points) to 12 s (bands at 72 k-points) on 16 vCPUs (Intel Xeon), summing to 37 s.", "Our DFT code, r²SCAN single point with band energies, 3 runs (16 atoms): from 28 s to 29 s (both of those: 24 k-points, bands at 15 k-points) on 4 vCPUs (Intel Xeon), summing to 85 s.", "Our DFT code, HSE06 single point with band energies (16 atoms, 24 k-points, bands at 4 k-points): 95 s on 32 vCPUs (Intel Xeon).", "Our DFT code, r²SCAN DFPT Γ-point phonons, permittivity and Born charges with their ground state (16 atoms, 40 k-points, further k-points of its own for the field's response): 80 s on 16 vCPUs (Intel Xeon).", "pydefect, finite-size charge corrections, 15 runs: 2 to 3 s each on 4 vCPUs (AMD EPYC), summing to 36 s.", "Its runs, timed or not, include those on the perfect crystal, and any on an element, but not those behind its hull of competing phases."]}}